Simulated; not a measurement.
{"formula": "ZnTi4N3", "space_group": "P6_3/mmc", "property": "phonon-limited electrical resistivity", "method": {"name": "Harmonic phonons and their coupling to the electrons by linear response in r²SCAN, without spin–orbit coupling, and then the Boltzmann equation, whose result our own script scales to the converged plasma energy", "program": "dft", "known_error": "In our tests it gave 0.35 to 1.6 times the measured resistivities of 37 compounds, and typically 0.85 times."}, "notes": ["The mesh of phonons stands for a supercell 12 Å wide. The electrons' smearing of 0.4 eV, with which the phonons were calculated, can hide a weak charge-density wave. For the sums over the Fermi surface, the phonons and their coupling were interpolated onto a much denser mesh.", "The resistivity that is given without an axis is the inverse of the conductivity's mean over directions, the mean free path is a mean too, and the plasma energy a root mean square.", "Spin fluctuations are left out, and if they are strong here they would add to the resistivity.", "In our tests on 20 superconductors, λ in r²SCAN was typically 1.5 times the value inferred from experiment."], "caution": "Some of these results are doubtful; see the notes after them.", "values": {"resistivity_300K_microohm_cm": 67, "resistivity_by_axis_300K_microohm_cm": {"a": 60, "c": 88}, "resistivity_rise_300K_percent_per_K": 0.39, "resistivity_77K_microohm_cm": 10, "resistivity_of_8nm_wire_along_best_of_three_axes_300K_microohm_cm": 75, "current_weighted_mean_free_path_300K_nm": 2.7, "drude_lifetime_300K_fs": 7.5, "electronic_thermal_conductivity_by_wiedemann_franz_300K_W_per_m_K": 11, "plasma_energy_eV": 3.1, "plasma_energy_by_axis_eV": {"a": 3.4, "c": 2.6}, "root_mean_square_fermi_speed_1e6_m_per_s": 0.28, "states_of_both_spins_at_fermi_level_per_eV_per_atom": 0.53, "electron_phonon_coupling_lambda": 0.73, "transport_electron_phonon_coupling": 0.8, "phonon_energy_below_which_half_of_the_transport_coupling_lies_meV": 18, "phonon_energy_below_which_half_of_the_resistivity_at_77K_lies_meV": 8.3}, "structure": {"cell": {"a": 2.993, "c": 23.133}, "sites": [["Zn", "2c", "1/3", "2/3", 0.25], ["Ti", "4e", 0, 0, 0.1547], ["Ti", "4f", "1/3", "2/3", 0.054], ["N", "2a", 0, 0, 0], ["N", "4f", "1/3", "2/3", 0.6065]], "relaxed_in": "r²SCAN", "starting_structure": "a calculated one from the Open Quantum Materials Database"}, "ground_state": {"method": "r²SCAN", "program": "dft", "energy_above_hull_meV_per_atom": 26, "magnetic_order": "none"}, "notes_on_the_results": {"notes": ["In μΩ cm, the resistivity is 1207 times the transport coupling, λ_tr, over the square of the plasma energy in eV, times 0.90 for how fully 300 K excites the phonons, and times 0.75 for the rest: the current favours the states that scatter least, and the bands change within kT of the Fermi level. The rise with temperature and the value at 77 K are by Ziman's formula, which at 77 K lay 10 to 80% above the full Boltzmann equation in our tests.", "The mean free path is so short that a real crystal's resistivity would begin to saturate, below the value given. The wire is a square one along a, the best of three directions at right angles, whose walls scatter every electron diffusely. Wires in other directions may differ: in our two tests on cubic metals, they gave up to 7% more in NiAl, and about twice as much in ReO₃.", "The mean free path isn't scaled to the converged plasma energy, and its convergence with the mesh for the Fermi surface wasn't checked. With an eighth of the points on the mesh for the Fermi surface, the resistivity comes out within 1%, and the wire's differs by 1%. The density of states on the mesh for the Fermi surface is 6% above the converged one, so λ is probably about as much too high. The figure that is given for the states at the Fermi level is the converged one, and not the mesh's. The phonons' own mesh wasn't refined. At q = (0, 0, 0.5) and q = (0.5, 0, 0.5) in the reciprocal axes of the cell that is given, where a distortion would double the primitive cell, the phonons are merely interpolated, so an instability there could be missed."]}, "run_times": {"this_property": ["r²SCAN single point (16 atoms, 64 k-points): 11 s on 4 vCPUs (Intel Xeon).", "r²SCAN single point (16 atoms, 867 k-points): 10 s on 16 vCPUs (Intel Xeon).", "r²SCAN relaxation (16 atoms, 294 k-points, 4 steps): 12 s on 16 vCPUs (Intel Xeon).", "r²SCAN DFPT electron–phonon coupling with its ground state, Boltzmann resistivity and Eliashberg equations (16 atoms, 432 k-points, 16-point q-mesh, 8,192-point fine k- and q-mesh): 54 min on 60 vCPUs (Intel Xeon).", "Together these used 54 vCPU-hours."]}}